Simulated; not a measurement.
{"subject": "Diffusion of one Ru adatom at an A step (with a square microfacet), with Bi in every third site of its edge, of Ru(0001)", "series": ["Ru adatoms at an A step (with a square microfacet) of Ru(0001), with a solute in its edge, in which the solute changes"], "substrate": "The cell has BiRu₁₀₇ and one adatom, in 8.07 × 19.12 Å at 90°, and is 24.5 Å high. It was cut from the hcp crystal (a = 2.691 Å in PBEsol, and r²SCAN+rVV10's c/a of 1.577), with close-packed rows along x, and its lowest 54 atoms are held. The slab is the vicinal (1 0 -1 8) face, whose straight steps have no kinks and lie only four or five rows apart. The added element's arrangement is a chosen model, and wasn't compared with others, such as mixed, clustered or misfitted ones. The clean slab was relaxed in each semilocal method, also from one random shake, which found nothing lower by over 0.02 eV. No other reconstruction was tried, whatever the real face does.", "method": {"PBEsol": "Plane-wave PAW in the DFT code, with a cutoff of 420 eV (the middle of a smooth one), 4 × 2 k-points shifted off Γ, Gaussian smearing of 0.15 eV extrapolated to zero, and a dipole correction. Spin is collinear, with a free moment. Each site and saddle is converged to 0.03 eV/Å on DFT's own forces, and each saddle's DFT curvature along its path is negative or nearly zero, unless a doubt says otherwise. Forces had an SCF tolerance of 1e-6 eV an atom, which is looser than the default. Each energy had the default, and the program's search for lower electronic states. In a magnetic slab that search keeps the order of the slab's moments.", "r²SCAN+rVV10": "Converged in the same way at its own lattice constant (+0.2%), with a cutoff of 450 eV. Its points began at PBEsol's, and it had no search of its own for other sites or paths.", "RPBE": "Converged in the same way at its own lattice constant (+1.6%), with a cutoff of 420 eV. Its points began at PBEsol's, and it had no search of its own for other sites or paths.", "search": "The learned potential PET-MAD-S v1.6.0 and then PET-OMAD-S v1.0.0, corrected to this case's 58 PBEsol points, proposed the structures. From 31 unlike places it found 13 sites and traced 15 paths between sites, and 6 exchanges with one surface atom, of which DFT followed the lowest if it came within about 0.6 eV of the hops. Every energy here is DFT's, but which sites a saddle joins, and the stability of each point in other directions, rest on that corrected potential.", "left_out": "The energies have no zero-point or thermal part, and no spin–orbit coupling. The cell is neutral, and the surface has no defects but those named."}, "known_errors": ["Against 5 measured barriers along steps, r²SCAN+rVV10's median error is 35% (0.27 eV), and against 10 measured Ehrlich–Schwoebel barriers it is 0.15 eV (120% of their mean size), with 0.68 eV the worst. PBEsol's are 39% and 136%, and RPBE's 30% and 98%. Always guessing the median measured value would err by 18% and 0.05 eV (44%), so both miss our marks. It was noticed afterwards that one measured descent probably counts from a trap at the step's brink. Counted so, r²SCAN+rVV10's median error falls to 0.10 eV (85%), which still misses. Real steps have kinks, at which descent can be easier. On flat faces, mostly of metals, r²SCAN+rVV10's barriers have a median error of 26% against 87 measurements, which misses our mark of 20%.", "Against 26 measured adsorption energies of metal atoms, nearly all on metals, r²SCAN+rVV10's median error is 26% (0.53 eV; always guessing the measured median gives 15%), and it binds too strongly in 21. That misses our mark of 10%.", "A harder search from other starts, begun on another potential, was made for 7 random cases of this sort (1 slower one had not ended, and may do worse). It changed none of 27 barriers by over 0.03 eV, and 1 more had a value in only one of the searches. Rearranged structures are only met by chance, and it met one over 0.1 eV below the usual search's lowest in none of those cases.", "In 4 random cases at steps, one more layer with a finer k-mesh and more vacuum changed barriers by a mean of 0.02 eV (4% of their mean size) and at most 0.05 eV, and adsorption energies by a mean of 0.01 eV (1% or less of their mean size) and at most 0.01 eV. It changed one case's Ehrlich–Schwoebel barriers by more, from +0.09 to -0.06 eV by a hop, and from -0.07 to -0.16 by exchange. Wider terraces weren't tried. "], "meanings": "An adsorption energy is from the clean slab and the free atom, and is negative where the atom binds. The terrace's hop runs along the step, between the first and second rows behind the edge's own. A barrier for descending counts from the lowest site at the brink, or from the terrace's if the brink has none. An Ehrlich–Schwoebel barrier is the descent's saddle less that of the terrace's hop. In an exchange the adatom takes the place of an atom of the edge, and pushes it out to the step's foot. Exchange on the terrace and along the foot isn't covered, though on some (100) faces it is the terrace's easier move.", "doubts": ["Some of these results are doubtful; see the notes after them."], "energies_eV": {"barrier for hopping along the step's foot": {"PBEsol": 1.742, "r²SCAN+rVV10": 1.459, "RPBE": 1.498}, "barrier for descending by a hop": {"PBEsol": 1.024, "r²SCAN+rVV10": 0.775, "RPBE": 0.784}, "barrier for descending by exchange": {"PBEsol": 0.405, "r²SCAN+rVV10": 0.417, "RPBE": 0.431}, "adsorption energy at the step's foot": {"PBEsol": -7.349, "r²SCAN+rVV10": -6.308, "RPBE": -5.652}, "adsorption energy in the rearranged structure": {"PBEsol": -8.076}}, "agreement_between_methods": ["The barrier for hopping along the step's foot spans 0.283 eV among these 3 methods, or 18% of their mean size.", "The adsorption energy at the step's foot spans 1.697 eV among these 3 methods, or 26% of their mean size.", "Of descent by a hop and descent by exchange, descent by exchange is lower in PBEsol, r²SCAN+rVV10 and RPBE.", "They agree on the sign of each energy that more than one of them gives."], "rates_per_second": {"about": "At 25, 100, 250 and 400 °C, for crossing one copy of that saddle from the site that its barrier counts from, by transition-state theory with no tunnelling or recrossing. Every method takes PBEsol's prefactors, which treat the adatom alone, on a held slab, as a quantum harmonic oscillator. The prefactors haven't been checked against measurements, and an error of 0.1 eV in a barrier changes a rate 49-fold at 25 °C and 5.6-fold at 400 °C.", "hopping on the terrace": {"prefactor": "3.2e12, 3.2e12, 3.1e12, 3.1e12 (from vibrations of 3.5, 3.7 and 6.7 THz at the site, and 4.5 and 6.2 THz across the saddle)", "PBEsol": "7.8e-1, 2.6e2, 2.0e5, 8.1e6", "r²SCAN+rVV10": "6.7e3, 3.7e5, 3.6e7, 4.5e8", "RPBE": "8.0e0, 1.7e3, 7.7e5, 2.3e7", "fastest_over_slowest": "8.7e3, 1.4e3, 1.8e2, 56"}, "hopping along the step's foot": {"prefactor": "6.6e12, 6.5e12, 6.5e12, 6.4e12 (from vibrations of 4.0, 4.1 and 6.1 THz at the site, and 3.0 and 5.2 THz across the saddle)", "PBEsol": "2.4e-17, 1.9e-11, 1.1e-4, 5.8e-1", "r²SCAN+rVV10": "1.4e-12, 1.3e-7, 5.7e-2, 7.7e1", "RPBE": "3.2e-13, 3.8e-8, 2.4e-2, 3.9e1", "fastest_over_slowest": "6.1e4, 6.6e3, 5.3e2, 1.3e2"}, "descending by a hop": {"prefactor": "4.1e12, 4.1e12, 4.0e12, 4.0e12 (from vibrations of 3.0, 3.1 and 6.4 THz at the site, and 2.7 and 5.6 THz across the saddle)", "PBEsol": "2.0e-5, 6.0e-2, 5.5e2, 8.7e4", "r²SCAN+rVV10": "3.3e-1, 1.4e2, 1.4e5, 6.3e6", "RPBE": "2.3e-1, 1.0e2, 1.1e5, 5.4e6", "fastest_over_slowest": "1.6e4, 2.3e3, 2.5e2, 73"}, "descending by exchange": {"prefactor": "3.2e12, 3.2e12, 3.1e12, 3.1e12 (assumed to be that for hopping on the terrace, so these rates may be tenfold off or more)", "PBEsol": "4.5e5, 1.1e7, 3.9e8, 2.9e9", "r²SCAN+rVV10": "2.8e5, 7.4e6, 3.0e8, 2.4e9", "RPBE": "1.6e5, 4.8e6, 2.2e8, 1.9e9", "fastest_over_slowest": "2.8, 2.2, 1.8, 1.6"}}, "sites_and_saddles_in_PBEsol": {"terrace site": {"nearest_neighbours_A": "1 Ru at 2.33, 2 Ru at 2.36", "distance_beyond_the_edge's_row_A": -3.08, "height_over_the_edge's_row_A": 1.72, "most_displaced_atom_of_the_slab": "Bi, by 0.19 Å", "adatom's_Bader_charge_e": -0.07, "adatom's_Hirshfeld_moment_muB": 0.0, "change_in_the_work_function_eV": -0.26, "atoms_around_the_adatom_A": "Ru 0.00 0.00 0.00; Ru 0.00 -1.23 -1.98; Ru -1.46 1.23 -1.40; Ru 1.46 1.23 -1.40; Ru 2.69 -1.06 -1.99; Ru -2.69 -1.06 -1.99; Bi 0.00 3.73 -0.50; Ru 0.00 0.92 -3.65"}, "saddle on the terrace": {"nearest_neighbours_A": "1 Ru at 2.27, 1 Ru at 2.29, 1 Ru at 2.58", "distance_beyond_the_edge's_row_A": -3.46, "height_over_the_edge's_row_A": 1.64, "most_displaced_atom_of_the_slab": "Ru, by 0.42 Å", "adatom's_Bader_charge_e": -0.06, "adatom's_Hirshfeld_moment_muB": 0.0, "change_in_the_work_function_eV": -0.21, "adatom's_rough_share_of_the_motion_along_the_path": 0.86, "atoms_around_the_adatom_A": "Ru 0.00 0.00 0.00; Ru 0.55 1.83 -1.23; Ru -1.08 -0.88 -1.82; Ru 1.74 -0.78 -1.74; Ru -2.30 1.58 -1.30; Ru 3.12 1.55 -1.30; Ru -0.95 1.26 -3.47; Ru 0.35 -3.00 -2.34; Ru -1.01 3.82 -0.85; Ru 1.72 1.28 -3.50; Ru 0.35 -0.99 -3.98"}, "site at the brink": {"energy_over_the_terrace_site_eV": 0.374, "nearest_neighbours_A": "2 Ru at 2.37, 1 Ru at 2.38", "distance_beyond_the_edge's_row_A": -0.73, "height_over_the_edge's_row_A": 1.8, "most_displaced_atom_of_the_slab": "Ru, by 0.15 Å", "adatom's_Bader_charge_e": -0.07, "adatom's_Hirshfeld_moment_muB": 0.48, "cell's_moment_muB": 0.7, "change_in_the_work_function_eV": -0.25, "atoms_around_the_adatom_A": "Ru 0.00 0.00 0.00; Ru -1.33 1.16 -1.58; Ru 1.33 1.16 -1.58; Ru 0.00 -1.18 -2.07; Ru -2.67 -1.12 -2.06; Ru 2.68 -1.12 -2.06; Ru 0.00 0.92 -3.74"}, "saddle of the descent by a hop": {"energy_over_the_terrace_site_eV": 1.398, "nearest_neighbours_A": "2 Ru at 2.33", "distance_beyond_the_edge's_row_A": 0.86, "height_over_the_edge's_row_A": 1.77, "most_displaced_atom_of_the_slab": "Ru, by 0.04 Å", "adatom's_Bader_charge_e": 0.0, "adatom's_Hirshfeld_moment_muB": 1.54, "cell's_moment_muB": 1.64, "change_in_the_work_function_eV": -0.27, "adatom's_rough_share_of_the_motion_along_the_path": 0.92, "atoms_around_the_adatom_A": "Ru 0.00 0.00 0.00; Ru -1.28 -0.44 -1.89; Ru 1.28 -0.44 -1.89; Ru 0.00 -2.59 -2.41; Ru 1.35 1.67 -3.53; Ru -1.35 1.67 -3.53; Ru 0.00 -0.63 -4.09"}, "saddle of the descent by exchange": {"energy_over_the_terrace_site_eV": 0.778, "nearest_neighbours_A": "1 Ru at 2.29, 1 Ru at 2.44, 1 Ru at 2.54, 1 Bi at 2.75", "distance_beyond_the_edge's_row_A": -0.44, "height_over_the_edge's_row_A": 1.01, "most_displaced_atom_of_the_slab": "Ru, by 1.62 Å, with its neighbours 1 Ru at 2.29, 1 Ru at 2.34, 1 Ru at 2.39, 1 Ru at 2.71 Å", "adatom's_Bader_charge_e": -0.06, "adatom's_Hirshfeld_moment_muB": 0.34, "cell's_moment_muB": 0.43, "change_in_the_work_function_eV": -0.05, "atoms_around_the_adatom_A": "Ru 0.00 0.00 0.00; Ru 0.87 2.03 -0.61; Ru 1.33 -1.53 -1.36; Ru -1.35 -1.65 -1.38; Bi -2.60 0.84 -0.37; Ru 2.78 0.62 -0.87; Ru 1.29 0.48 -2.97; Ru -1.35 0.48 -3.02; Ru -0.08 2.80 -2.60; Ru -0.03 -1.81 -3.54"}, "site at the step's foot": {"nearest_neighbours_A": "2 Ru at 2.45, 2 Ru at 2.56, 1 Ru at 2.59", "distance_beyond_the_edge's_row_A": 2.3, "height_over_the_edge's_row_A": -0.1, "most_displaced_atom_of_the_slab": "Ru, by 0.07 Å", "adatom's_Bader_charge_e": -0.03, "adatom's_Hirshfeld_moment_muB": 0.0, "change_in_the_work_function_eV": -0.07, "atoms_around_the_adatom_A": "Ru 0.00 0.00 0.00; Ru 1.40 -0.17 -2.00; Ru -1.40 -0.17 -2.00; Ru -1.25 -2.20 -0.40; Ru 1.25 -2.20 -0.40; Ru 0.00 2.10 -1.51; Ru 0.00 -2.46 -2.55; Ru 2.70 2.11 -1.57; Ru -2.70 2.11 -1.57; Ru 0.00 1.05 -3.93"}, "saddle along the step's foot": {"energy_over_the_terrace_site_eV": 0.476, "nearest_neighbours_A": "1 Ru at 2.39, 1 Ru at 2.41, 1 Ru at 2.65, 1 Bi at 2.87", "distance_beyond_the_edge's_row_A": 3.07, "height_over_the_edge's_row_A": -0.16, "most_displaced_atom_of_the_slab": "Bi, by 0.10 Å", "adatom's_Bader_charge_e": -0.04, "adatom's_Hirshfeld_moment_muB": 1.05, "cell's_moment_muB": 1.37, "change_in_the_work_function_eV": -0.13, "adatom's_rough_share_of_the_motion_along_the_path": 0.82, "atoms_around_the_adatom_A": "Ru 0.00 0.00 0.00; Ru 1.08 1.37 -1.62; Ru -0.36 -0.95 -2.18; Ru -1.64 1.30 -1.63; Bi -0.29 -2.86 0.07; Ru 2.38 -0.90 -2.10; Ru -3.01 -0.91 -2.13; Ru -0.30 3.64 -1.17; Ru 2.48 -3.03 -0.52; Ru 1.05 0.30 -4.06"}, "rearranged structure": {"energy_over_the_terrace_site_eV": -1.992, "nearest_neighbours_A": "1 Ru at 2.52, 1 Ru at 2.53, 1 Ru at 2.56, 1 Ru at 2.58, 1 Ru at 2.68, 1 Ru at 2.69, 1 Ru at 2.70, 1 Bi at 2.85", "distance_beyond_the_edge's_row_A": -0.02, "height_over_the_edge's_row_A": 0.0, "most_displaced_atom_of_the_slab": "Bi, by 2.58 Å, with its neighbours 3 Ru at 2.84, 2 Ru at 2.85 Å", "adatom's_Bader_charge_e": -0.11, "adatom's_Hirshfeld_moment_muB": 0.0, "change_in_the_work_function_eV": 0.0, "atoms_around_the_adatom_A": "Ru 0.00 0.00 0.00; Ru -1.34 -0.16 -2.13; Ru 1.35 -0.17 -2.14; Ru 1.35 -2.12 -0.48; Ru -1.35 -2.14 -0.49; Ru -0.03 2.13 -1.63; Ru -2.69 0.01 0.00; Ru 2.70 0.00 0.00; Bi 1.35 2.36 0.84; Ru 0.00 -2.45 -2.66; Ru -2.69 2.14 -1.62; Ru 2.73 2.13 -1.63; Ru 0.00 1.07 -4.03"}}, "clean_surface": {"work_function_eV": {"PBEsol": 4.77, "r²SCAN+rVV10": 4.75, "RPBE": 4.48}, "largest_Hirshfeld_moment_of_an_atom_muB": {"PBEsol": 0.0, "r²SCAN+rVV10": 1.01, "RPBE": 0.0}}, "free_atom": {"moment_muB": {"PBEsol": 4.0, "r²SCAN+rVV10": 4.0, "RPBE": 4.0}}, "notes_on_the_results": {"doubts": ["The search met a structure in which the atom has gone beneath the surface, or displaced or reacted with its atoms, and which is 0.73 eV lower in PBEsol. So any barriers are those of a metastable adatom, and the barrier to that structure, which wasn't calculated, may be lower.", "The methods give the adatom unlike spins at its lowest site, with 0.0 μB in PBEsol, 1.1 μB in r²SCAN+rVV10 and 0.0 μB in RPBE.", "The clean slab is magnetic in r²SCAN+rVV10 (up to 1.01 μB on an atom), but not in PBEsol and RPBE. That magnetism may be an error of the functional, which its values then carry."]}, "run_times": ["r²SCAN+rVV10 relaxation of a bulk metal in the DFT code (2 atoms): 12 s on 8 vCPUs (AMD EPYC).", "r²SCAN+rVV10 relaxation of a clean slab (108 atoms): 5,826 s on 16 vCPUs (AMD EPYC).", "PBEsol relaxation of a bulk metal in the DFT code (2 atoms): 8 s on 8 vCPUs (AMD EPYC).", "PBEsol relaxation of a clean slab, 2 runs (108 atoms): 262 to 766 s each on 16 vCPUs (AMD EPYC).", "search for sites and paths on the learned potential PET-MAD-S v1.6.0 (109 atoms): 872 s on 8 vCPUs (Intel Xeon).", "PBEsol single points that steer the search in the DFT code, 12 runs (109 atoms): 273 to 838 s each on 16 vCPUs (AMD EPYC, Intel Xeon).", "search for sites and paths on the learned potential PET-OMAD-S v1.0.0, corrected to the DFT points so far (109 atoms): 838 s on 8 vCPUs (AMD EPYC).", "search for sites and paths on the learned potential PET-OMAD-S v1.0.0, corrected to the DFT points so far, 4 runs (109 atoms): 361 to 694 s each on 16 vCPUs (AMD EPYC).", "PBEsol points that settle a minimum, and its search for lower states, in the DFT code, 5 runs (109 atoms): 566 to 1,033 s each on 16 vCPUs (AMD EPYC, Intel Xeon).", "PBEsol points that settle a saddle, and its search for lower states, in the DFT code, 5 runs (109 atoms): 1,009 to 1,301 s each on 16 vCPUs (AMD EPYC, Intel Xeon).", "PBEsol single point of a clean slab, with the search for lower states, in the DFT code (108 atoms): 817 s on 16 vCPUs (AMD EPYC).", "PBEsol states of a free atom in the DFT code (1 atoms): 14 s on 8 vCPUs (AMD EPYC).", "PBEsol single points for the adatom's vibrations in the DFT code, 6 runs (109 atoms): 319 to 1,390 s each on 16 vCPUs (AMD EPYC, Intel Xeon).", "r²SCAN+rVV10 single point of a clean slab, with the search for lower states, in the DFT code (108 atoms): 5,570 s on 16 vCPUs (Intel Xeon).", "r²SCAN+rVV10 states of a free atom in the DFT code (1 atoms): 40 s on 8 vCPUs (AMD EPYC).", "r²SCAN+rVV10 points that settle a minimum, and its search for lower states, in the DFT code, 3 runs (109 atoms): 3,012 to 3,134 s each on 32 vCPUs (AMD EPYC).", "r²SCAN+rVV10 points that settle a saddle, and its search for lower states, in the DFT code, 4 runs (109 atoms): 2,475 to 5,803 s each on 32 vCPUs (AMD EPYC).", "RPBE relaxation of a bulk metal in the DFT code (2 atoms): 8 s on 8 vCPUs (AMD EPYC).", "RPBE relaxation of a clean slab, 2 runs (108 atoms): 707 to 713 s each on 16 vCPUs (Intel Xeon).", "RPBE single point of a clean slab, with the search for lower states, in the DFT code (108 atoms): 721 s on 16 vCPUs (Intel Xeon).", "RPBE states of a free atom in the DFT code (1 atoms): 16 s on 8 vCPUs (AMD EPYC).", "RPBE points that settle a minimum, and its search for lower states, in the DFT code, 3 runs (109 atoms): 475 to 858 s each on 16 vCPUs (AMD EPYC, Intel Xeon).", "RPBE points that settle a saddle, and its search for lower states, in the DFT code, 4 runs (109 atoms): 659 to 2,431 s each on 16 vCPUs (AMD EPYC, Intel Xeon)."]}